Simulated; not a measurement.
{"formula": "SrPt2CuGa", "space_group": "I-4m2", "property": "Bader charges", "method": {"name": "r²SCAN, with Bader's analysis of the density", "program": "our DFT code", "known_error": "In our tests on over 100 crystals, our DFT code's and VASP's mean charges of an element differed by 0.01 e in the median, and by about 0.3 e at most, in perchlorates, where our DFT code's match a calculation with all the electrons."}, "notes": ["A Bader charge is not an oxidation state: in a salt it's usually smaller, and in an alloy it also counts how the atoms share the space.", "Our own script averages the atoms' charges, and gives any maximum of the density on a bond between two like atoms of a non-metal or metalloid to those atoms.", "Electrons between the atoms, as in an electride, count as an atom's unless the density has a maximum there.", "The values leave out spin–orbit coupling."], "structure": {"cell": {"a": 4.212, "c": 10.918}, "sites": [["Sr", "2a", 0, 0, 0], ["Pt", "4e", 0, 0, 0.3796], ["Cu", "2c", 0, 0.5, 0.25], ["Ga", "2d", 0, 0.5, 0.75]], "relaxed_in": "r²SCAN", "starting_structure": "a calculated one from the Alexandria database"}, "values": {"mean_charges_e": {"Sr": 1.44, "Pt": -1.09, "Cu": 0.17, "Ga": 0.57}, "mean_basin_volumes_Å3": {"Sr": 17.6, "Pt": 25.3, "Cu": 13.9, "Ga": 14.7}}, "ground_state": {"method": "r²SCAN", "program": "our DFT code", "energy_above_hull_meV_per_atom": 81, "magnetic_order": "none"}, "repeats": [{"of": "Bader's analysis", "report": ["The program critic2 divided VASP's r²SCAN density of our DFT code's structure among the atoms by Bader's method.", "Bader charges, in e, as each element's mean: Sr +1.43, Pt −1.08, Cu +0.16 and Ga +0.57."]}], "run_times": {"this_property": ["Our DFT code, r²SCAN single point with Bader charges (5 atoms, 864 k-points): 29 s on 4 vCPUs (Intel Xeon)."]}}